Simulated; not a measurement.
{"formula": "PtSi3As2", "space_group": "P1", "property": "point defect", "of": {"defect": "Si vacancy", "site": ["Si", "1a", 0.1945, 0.7468, 0.8361]}, "method": {"name": "HSE06 supercell at one k-point, with the atoms held where r²SCAN left them after a search in PBEsol, and corrected for its size", "program": "VASP 6.6.1, with our DFT code for the band gap and the permittivities, and pydefect 0.10.1 for the correction"}, "notes": ["VASP then ran HSE06 on six of the defect's structures and on the perfect cell, with the atoms held. Those are the states that were stable in r²SCAN or might become so, and the hybrid hasn't tested any other charge. The valence-band top is the perfect cell's highest level, moved by r²SCAN's step from its k-point to the true top, and the gap of 0.8 eV is HSE06's by our DFT code. These values leave out spin–orbit coupling, which hardly changes the ground state's gap."], "caution": "Some of these results are doubtful; see the notes after them.", "values": {"host_band_gap_eV": 0.76, "further_charges_may_be_stable": true}, "structure": {"cell": {"a": 4.981, "b": 5.672, "c": 8.334, "alpha": 91.86, "beta": 93.25, "gamma": 108.06}, "sites": [["Pt", "1a", 0, 0, 0], ["Pt", "1a", 0.1417, 0.277, 0.428], ["Si", "1a", 0.1945, 0.7468, 0.8361], ["Si", "1a", 0.3239, 0.0518, 0.2341], ["Si", "1a", 0.4845, 0.312, 0.6563], ["Si", "1a", 0.7251, 0.6182, 0.102], ["Si", "1a", 0.8125, 0.2491, 0.1872], ["Si", "1a", 0.8188, 0.9044, 0.5021], ["As", "1a", 0.3373, 0.4081, 0.9124], ["As", "1a", 0.4394, 0.6853, 0.3144], ["As", "1a", 0.6402, 0.9866, 0.7515], ["As", "1a", 0.9402, 0.5613, 0.5942]], "relaxed_in": "r²SCAN", "starting_structure": "a calculated one from the Alexandria database"}, "ground_state": {"method": "r²SCAN", "program": "our DFT code", "energy_above_hull_meV_per_atom": 0, "magnetic_order": "none"}, "notes_on_the_results": {"notes": ["Charges from +2 to −4 were calculated, in a supercell of 48 atoms whose images lie 10.0 Å apart. There, at one mean-value k-point, away from Γ, VASP relaxed 24 defect structures with PBEsol, and then, with r²SCAN, the best at each charge that the defect held. A relaxation stops, often at its first step in the second functional, once it is predicted to gain under 4 meV more in the first or 8 meV in the second, and that gain is counted. One that runs out of steps may have up to 50 meV left. The size correction (after Kumagai and Oba) uses a static permittivity of 19 to 22 by axis. Of three sites it is on the one that is lowest at a charge of 0, by 0.67 and 1.11 eV in PBEsol. Its other charges were started only there, and on another site its levels may differ. Of the six sites that Si has, only three were calculated.", "As the Fermi level rises through the gap, the defect's charge goes from 0 to −1, then −2. (0/−1) lies 0.40 eV above the valence-band top and 0.36 eV below the conduction-band bottom. (−1/−2) lies 0.63 eV above the valence-band top and 0.13 eV below the conduction-band bottom. No positive state was found to be stable in the gap (though the crossing (+2/0) lies only 0.06 eV inside the valence band).", "Counting from the valence-band top, the study from r²SCAN's energies, in the same gap, has (0/−1) at 0.37 eV; (−1/−2) at 0.62 eV. Not all of that study's levels are settled.", "At a charge of 0, its 3 nearest As (at first 2.34 to 2.38 Å away) move about 0.2 Å inwards, and its nearest Pt (at first 2.40 Å away) moves about 0.15 Å outwards. At a charge of −1, with one unpaired electron and 45% of the atoms' spin on two As, its 3 nearest As (at first 2.34 to 2.38 Å away) move about 0.2 Å inwards, and its nearest Pt (at first 2.40 Å away) moves about 0.15 Å outwards. At a charge of −2, its 3 nearest As (at first 2.34 to 2.38 Å away) move about 0.2 Å inwards, and its nearest Pt (at first 2.40 Å away) moves about 0.15 Å outwards.", "This method has missed carriers that trap themselves on low-spin Co in its oxides, so it may miss one on Pt here, and a level near a band edge may in truth be deeper. That near the conduction-band bottom, and at so high a charge, (−1/−2) may not lie in the gap at all, given the error of the correction for the cell's size.", "The study in r²SCAN has these doubts, which the hybrid hasn't tested. Two or more of the vacancy's holes can bond the anions around it in many ways, and the search began from few of those. In our tests on cations' vacancies a wider one lowered some states by over 1 eV, and changed the stable charges of 25 of 38, mostly by adding a positive one low in the gap. So at the charges that hold that many holes the energy may be too high, and a stable charge or a level may be missing or wrong.", "The charge −1 is stable by only 0.11 eV, which is within this method's error, so it may not be stable at all.", "The remaining notes are on the crystal's structure and ground state.", "At its size, the gap in r²SCAN is typically 20 to 40% too narrow, by our tests, and can be under half the real one."], "on_the_method": {"known_error": "This sort of defect wasn't checked systematically, but donors' levels deeper than 0.1 eV were 0.3 eV from measured ones on average, and anion vacancies' 0.5 eV."}}, "run_times": {"this_property": ["Our DFT code, r²SCAN single point (12 atoms, 48 k-points): 9 s on 4 vCPUs (AMD EPYC).", "Our DFT code, HSE06 single point with band energies (12 atoms, 80 k-points, bands at 9 k-points): 7.0 min on 16 vCPUs (Intel Xeon).", "Our DFT code, r²SCAN single point with band energies (12 atoms, 90 k-points, bands at 4 k-points): 41 s on 4 vCPUs (Intel Xeon).", "Our DFT code, r²SCAN DFPT Γ-point phonons, permittivity and Born charges with their ground state (12 atoms, 120 k-points, further k-points of its own for the field's response): 4.0 min on 16 vCPUs (AMD EPYC).", "pydefect, finite-size charge corrections, 29 runs: 2 to 3 s each on 4 vCPUs (AMD EPYC), summing to 66 s.", "Its runs, timed or not, include those on the perfect crystal, and the semilocal search for the defect's structures."]}}